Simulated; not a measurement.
{"film": "amorphous TeO₂", "guest": "Pd", "charge": "0", "method": "Plane-wave PAW DFT in our DFT code, at Γ, in fixed periodic cells with one added atom of the guest. Many starts were proposed by a learned potential, and r²SCAN found every structure here, with a cutoff of 330 eV, coarse grids and a held total spin. Energies are single points at those structures, with a free spin and the program's search for lower electronic states, in r²SCAN, r²SCAN+rVV10 and PBEsol at 570 eV, and in HSE06 and DD-PBE0 at 510 eV. (The cutoffs are smooth, and the program's warnings quote their upper ends, 10% higher.) Another method may prefer another site, spin or path than r²SCAN's. DD-PBE0 is PBE0 with 1/ε∞ of exact exchange, here 0.22. A full shell with a wide gap was tested for a magnetic state only in r²SCAN. There is no spin–orbit coupling, and no thermal or zero-point term. A cell's highest filled and lowest empty Kohn–Sham levels are given where they lie at the guest, shifted for its images, which can put them outside the gap.", "cells": "The film is modelled by 6 periodic cells, with no surface, which were chosen from 8 for a low energy and a wide gap. First the learned potential PET-MAD-S 1.6 quenched them from the melt at a median rate of about 50 K/ps, with springs to keep hot anions from pairing. r²SCAN, in an earlier build of our DFT code, then aged each by keeping whichever of over 100 local disturbances lowered it, and r²SCAN+rVV10 relaxed it to zero stress. This record uses 2 of them.", "check_against_measurements": "This film and charge haven't been checked. In the method's main check, which it missed, singly charged ions' barriers in SiO₂ and As₂Se₃ were about a quarter too low. Six looser comparisons were from 56% too low to 31% too high, and four disputed or doubtful measurements were missed by factors of 2 to 9.", "known_errors": "Cells' barriers scatter by a median 21% of their mean. A missed chain leaves a barrier too high, and a missed site too low. Searched twice as hard from another seed, 11 barriers under 2.8 eV moved by a mean of 7% (37% at worst). Higher ones are usually too high: 11 moved by a mean of 12% (39% at worst), mostly downwards. The RPA, at r²SCAN's structures, differed from 113 full shells' barriers by a mean of 4%, and VASP's r²SCAN from 14 barriers by 1%. In cells four times as large, 9 barriers at charge +1 moved by a mean of 1.4%, and 3 other saddles weren't found again. Real films have rarer and deeper traps, and other defects, than a few small cells do.", "film_alone": {"atoms_in_a_cell": {"O": 68, "Te": 34}, "density_g_per_cm3": 5.61, "r²SCAN_permittivity_at_Γ_as_a_median_of_three_cells": {"static": 24.56, "optical": 4.49}, "gap_at_Γ_eV": {"r²SCAN": 3.12, "r²SCAN+rVV10": 3.09, "PBEsol": 2.74, "HSE06": 3.91, "DD-PBE0": 4.42}}, "definitions": "A cell's barrier is the highest top on the lowest chain of hops found that takes the guest from its lowest site to a site at least 10 Å away, and counts from the lowest site. The search, in r²SCAN, pulled the guest from the low sites in many directions, ran elastic bands between some of them, converged the saddles that mattered, and relaxed to both sides of each. The other methods were run only at the first site and r²SCAN's one or two highest tops, so they can miss their own highest. It's that atom's own barrier, with no field and no other defect. The charge is the whole cell's, and the barrier has no correction for its images. The film's strain energy is that of its atoms as they stand, with the guest taken away, over the untouched film. Its lasting change compares the last site with the first, each emptied and relaxed. Two of the film's atoms count as bonded up to 0.33 Å over their covalent radii's sum, unless both are Si, Ge, B or P and they share two or more N, O or C neighbours. A bond is listed as broken or made only if their distance also changes by over 0.5 Å, and a metal's contacts with metals, Si or Ge aren't listed.", "this_charge's_mean_energy_over_the_stablest_at_mid-gap_eV": {"r²SCAN": 0.0, "HSE06": 0.02}, "mean_barrier_eV": {"r²SCAN": 0.86, "r²SCAN+rVV10": 0.88, "PBEsol": 0.97, "HSE06": 0.77, "DD-PBE0": 0.78}, "methods_spread_percent_of_r²SCAN's": 23, "methods_agree_on_the_cells'_order": true, "rates": {"about": "log₁₀ of the rate a second of such a move, from each method's mean barrier, with an assumed prefactor of 10¹³ a second, no field, and the film and the charge unchanged. An error of 0.2 eV is 1.5 powers of ten at 400 °C.", "100 °C": {"r²SCAN": 1.4, "r²SCAN+rVV10": 1.1, "PBEsol": -0.1, "HSE06": 2.6, "DD-PBE0": 2.5, "r²SCAN's_slowest_and_fastest_cells": [0.5, 2.2]}, "400 °C": {"r²SCAN": 6.6, "r²SCAN+rVV10": 6.4, "PBEsol": 5.7, "HSE06": 7.2, "DD-PBE0": 7.2, "r²SCAN's_slowest_and_fastest_cells": [6.1, 7.0]}}, "by_cell": {"cell 1": {"search": "178 pulls and 32 bands met 67 sites and 13 converged saddles, in 5,611 force calls, of which the last 3,643 gained little or nothing.", "barrier_eV": {"r²SCAN": 0.93, "r²SCAN+rVV10": 0.95, "PBEsol": 1.01, "HSE06": 0.93, "DD-PBE0": 0.92}, "r²SCAN": {"lowest_site": {"film's_bonds_changed": "none", "neighbours_Å": "O 2.13, O 2.18, O 2.29, Te 2.52, Te 2.96, Te 3.23", "guest's_Bader_charge_e": 0.3, "cell's_moment_μB": 0, "highest_filled_level": {"over_the_film's_valence_edge_eV": 0.97, "share_on_the_guest": 0.4}, "film's_strain_energy_eV": 1.01, "atoms_within_3.6_Å_of_the_guest_xyz": "O -0.92 1.69 -0.92; O 1.04 -1.36 1.35; O 1.59 -0.24 -1.63; Te -2.13 -0.09 1.34; O -1.56 -1.96 1.45; Te 1.66 1.26 2.11; O 1.56 2.68 0.84; Te -0.01 -2.91 -1.40; O -0.96 -0.23 3.18; Te 3.04 -1.07 -0.82; Te -0.03 -1.85 2.83; O -3.33 -0.65 -0.22; O -1.80 -0.10 -2.99; Te 1.76 1.89 -2.40"}, "highest_top": {"distance_from_the_lowest_site_Å": 3.3, "film's_bonds_changed_since_then": "none", "neighbours_Å": "O 2.20, O 2.50, Te 2.55, Te 2.73, Te 3.24", "guest's_Bader_charge_e": 0.15, "cell's_moment_μB": 0, "highest_filled_level": {"over_the_film's_valence_edge_eV": 0.83, "share_on_the_guest": 0.62}, "film's_strain_energy_eV": 0.27, "atoms_within_3.6_Å_of_the_guest_xyz": "O 0.11 -0.21 2.18; O 2.21 -0.22 -1.15; Te -1.09 1.34 -1.88; Te 2.28 -1.46 0.30; O -2.68 0.31 -1.39; O -2.54 1.24 1.18; O -0.67 -0.59 -2.94; O -0.43 -2.88 1.13; Te -1.70 -0.77 2.53; Te -1.56 -2.76 -0.66; O 1.42 2.15 2.06; O 2.84 -0.24 1.75; O 2.20 2.44 -1.30"}, "hops": [{"top_eV": 0.88, "neighbours_at_the_top_Å": "O 2.35, O 2.41, Te 2.49, Te 2.73, Te 2.82", "next_site_eV": 0.79, "neighbours_there_Å": "O 2.31, O 2.60, Te 2.60, Te 2.70, Te 2.78", "guest_moves_Å": 2.7, "film's_largest_move_Å": 0.5, "lesser_sites_passed": 1}, {"top_eV": 0.93, "neighbours_at_the_top_Å": "O 2.20, O 2.50, Te 2.55, Te 2.73, Te 3.24", "next_site_eV": 0.58, "neighbours_there_Å": "O 2.37, O 2.38, Te 2.39", "guest_moves_Å": 2.1, "film's_largest_move_Å": 0.2}, {"top_eV": 0.92, "neighbours_at_the_top_Å": "O 2.27, O 2.38, Te 2.45, O 2.55", "next_site_eV": 0.55, "neighbours_there_Å": "O 2.08, O 2.08, Te 2.57", "guest_moves_Å": 3.0, "film's_largest_move_Å": 0.6, "lesser_sites_passed": 1}, {"top_eV": 0.81, "neighbours_at_the_top_Å": "O 2.14, O 2.24, Te 2.74, Te 2.78", "next_site_eV": 0.27, "neighbours_there_Å": "O 2.27, O 2.37, Te 2.53, Te 2.61", "guest_moves_Å": 2.5, "film's_largest_move_Å": 0.7, "lesser_sites_passed": 1}, {"top_eV": 0.92, "neighbours_at_the_top_Å": "O 2.12, O 2.47, O 2.56, Te 2.59, Te 2.94, Te 3.27", "next_site_eV": 0.26, "neighbours_there_Å": "O 1.95, O 2.10, O 2.16, Te 2.48", "guest_moves_Å": 1.7, "film's_largest_move_Å": 1.0}, {"top_eV": 0.91, "neighbours_at_the_top_Å": "O 2.00, O 2.34, Te 2.40, O 2.46", "next_site_eV": 0.73, "neighbours_there_Å": "O 2.01, O 2.16, O 2.25, Te 2.39, O 2.64", "guest_moves_Å": 0.8, "film's_largest_move_Å": 1.3}], "film's_bonds_changed_at_the_end": {"broken": {"Te–O": 2}, "made": {"Te–O": 3}}, "lasting_change_in_the_film_eV": 0.0}}, "cell 2": {"search": "310 pulls and 27 bands met 64 sites and 18 converged saddles, in 7,386 force calls, of which the last 3,673 gained little or nothing.", "barrier_eV": {"r²SCAN": 0.8, "r²SCAN+rVV10": 0.82, "PBEsol": 0.93, "HSE06": 0.6, "DD-PBE0": 0.64}, "r²SCAN": {"lowest_site": {"film's_bonds_changed": {"broken": {"Te–O": 1}, "made": {"Te–O": 1}}, "neighbours_Å": "O 2.15, O 2.17, O 2.43, Te 2.49, O 2.65", "guest's_Bader_charge_e": 0.37, "cell's_moment_μB": 0, "highest_filled_level": {"over_the_film's_valence_edge_eV": 0.44, "share_on_the_guest": 0.5}, "lowest_empty_level": {"over_the_film's_valence_edge_eV": 2.57, "share_on_the_guest": 0.32}, "film's_strain_energy_eV": 2.09, "atoms_within_3.6_Å_of_the_guest_xyz": "O -1.13 1.41 1.17; O 0.85 -1.37 -1.45; O 0.04 -1.79 1.64; Te -0.04 1.61 -1.90; O 1.83 -0.03 1.91; O -1.00 0.35 -2.93; O -1.77 2.40 -1.38; Te -1.13 -1.89 -2.54; Te 3.21 0.70 0.73; O 3.44 -0.89 -0.23"}, "highest_top": {"distance_from_the_lowest_site_Å": 5.0, "film's_bonds_changed_since_then": {"broken": {"Te–O": 1}, "made": {"Te–O": 1}}, "neighbours_Å": "O 2.29, O 2.44, Te 2.47", "guest's_Bader_charge_e": 0.11, "cell's_moment_μB": 0, "highest_filled_level": {"over_the_film's_valence_edge_eV": 1.25, "share_on_the_guest": 0.57}, "film's_strain_energy_eV": 0.33, "atoms_within_3.6_Å_of_the_guest_xyz": "O 0.00 0.24 2.27; O 0.15 -1.23 -2.10; Te 1.79 1.61 -0.53; O -2.37 -0.50 1.18; Te -0.16 0.49 -2.86; O -2.04 0.23 -2.07; O 2.92 -0.13 -0.04; Te -1.11 -1.29 2.40; O 0.62 3.19 -0.95; Te -2.83 1.69 -0.95"}, "hops": [{"top_eV": 0.51, "neighbours_at_the_top_Å": "Te 2.51, Te 2.52, Te 2.57", "next_site_eV": 0.27, "neighbours_there_Å": "O 2.39, O 2.52, Te 2.55, Te 2.62, Te 3.01", "guest_moves_Å": 3.6, "film's_largest_move_Å": 0.6, "lesser_sites_passed": 1}, {"top_eV": 0.8, "neighbours_at_the_top_Å": "O 2.29, O 2.44, Te 2.47", "next_site_eV": 0.22, "neighbours_there_Å": "O 2.34, Te 2.46, O 2.56, Te 2.78", "guest_moves_Å": 4.2, "film's_largest_move_Å": 0.4, "lesser_sites_passed": 1}, {"top_eV": 0.76, "neighbours_at_the_top_Å": "O 2.22, O 2.44, Te 2.50, Te 2.92", "next_site_eV": 0.42, "neighbours_there_Å": "O 2.10, O 2.27, O 2.28, Te 2.42, O 2.59", "guest_moves_Å": 2.3, "film's_largest_move_Å": 0.5}, {"top_eV": 0.78, "neighbours_at_the_top_Å": "O 2.24, Te 2.34, O 2.37", "next_site_eV": 0.65, "neighbours_there_Å": "O 2.15, O 2.32, Te 2.49, Te 2.62", "guest_moves_Å": 2.7, "film's_largest_move_Å": 0.6, "lesser_sites_passed": 2}], "film's_bonds_changed_at_the_end": {"broken": {"Te–O": 1}, "made": {"Te–O": 1}}, "lasting_change_in_the_film_eV": 0.0}}}, "run_times": ["further relaxations at one charge, in r²SCAN at the searches' cutoff, in our DFT code, 2 runs (103 atoms): 87 to 112 s each on one H100.", "a stretch of the search for hops, in r²SCAN at the searches' cutoff, in our DFT code, 2 runs (103 atoms): 780 to 1,030 s each on one H100.", "single points in r²SCAN, with the search for lower states, in our DFT code, 6 runs (102 to 103 atoms): 160 to 1,322 s each on 8 vCPUs (AMD EPYC 9755).", "single points in r²SCAN, then r²SCAN+rVV10, then PBEsol, with the search for lower states, in our DFT code, 6 runs (103 atoms): 311 to 427 s each on 8 vCPUs (AMD EPYC 9755).", "single points in HSE06, then DD-PBE0, with the search for lower states, in our DFT code, 6 runs (103 atoms): 31 to 48 s each on one H100.", "relaxations of the film with the guest taken out, in r²SCAN at the searches' cutoff, in our DFT code, 2 runs (102 atoms): 395 to 439 s each on 4 vCPUs (AMD EPYC 9755)."]}